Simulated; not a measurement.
{"formula": "VRh2Ir", "space_group": "Cmcm", "property": "relaxed structure and formation energy", "method": {"name": "r²SCAN", "program": "dft", "known_error": "On alloys and other crystals with few anions or none in our tests, it missed measured formation enthalpies by 0.05 eV per atom and volumes by 1.5% on average. Its competing phases and elements may have used any of our builds. Put on one zero, their energies agreed within 0.13 meV per atom in nine of ten, but about one magnetic run in fifty ended in another state."}, "notes": ["A learned potential took the relaxation's first steps, and DFT finished it. No distortion of lower symmetry was looked for, except any that an order of spins or orbitals brings, so the crystal may be unstable against one.", "The values with spin–orbit coupling rest on a further run, with no atom moved. All the others leave it out.", "The hull is built from a list of measured and predicted phases of these elements, in the same method. Most of those were relaxed by a learned potential and then loosely by DFT, which in a few left the potential's cell as it was.", "In our tests the cohesive energies of 22 transition metals missed by 0.4 eV per atom on average, and a compound carries its elements' errors in proportion.", "The states at the Fermi level are averaged over about 0.1 eV.", "The formation energy is relative to bcc V, fcc Rh and fcc Ir.", "Our list of phases has no other structure of this formula, so none was compared."], "values": {"formation_energy_eV_per_atom": -0.472, "energy_above_hull_meV_per_atom": 0, "cohesive_energy_eV_per_atom": 6.14, "band_gap_eV": 0.0, "states_at_fermi_level_per_eV_per_atom": 0.48, "unenhanced_sommerfeld_coefficient_mJ_per_K2_per_mol_of_atoms": 1.13, "density_g_per_cm3": 13.77, "volume_Å3_per_atom": 13.53, "magnetic_order": "none", "formation_energy_with_spin_orbit_eV_per_atom": -0.473, "band_gap_with_spin_orbit_eV": 0.0, "states_at_fermi_level_with_spin_orbit_per_eV_per_atom": 0.49, "dimensions_of_bonding": 3, "is_polar": false, "nearest_neighbours_Å": {"V–Ir": 2.64, "Rh–Rh": 2.65}, "neighbours": {"V": "4 Ir (2 at 2.64 and 2 at 2.69 Å) and 8 Rh (4 at 2.66, 2 at 2.69 and 2 at 2.72 Å) [anticuboctahedron]", "Rh": "4 Rh (2 at 2.65, 1 at 2.68 and 1 at 2.70 Å), 4 V (2 at 2.66, 1 at 2.69 and 1 at 2.72 Å) and 4 Ir (2 at 2.66, 1 at 2.69 and 1 at 2.71 Å) [anticuboctahedron]", "Ir": "4 V (2 at 2.64 and 2 at 2.69 Å) and 8 Rh (4 at 2.66, 2 at 2.69 and 2 at 2.71 Å) [anticuboctahedron]"}, "shortest_distances_of_other_pairs_Å": {"V–V": 3.76, "Ir–Ir": 3.77}, "lowest_mixture_of_other_formulas": [{"formula": "VRh3", "space_group": "P6_3/mmc", "share_of_atoms": 0.667, "formation_energy_eV_per_atom": -0.424, "structure_is_from": "the Materials Project"}, {"formula": "VIr3", "space_group": "P6_3/mmc", "share_of_atoms": 0.333, "formation_energy_eV_per_atom": -0.554, "structure_is_from": "the Materials Project"}], "energy_above_that_mixture_meV_per_atom": -5}, "structure": {"cell": {"a": 5.372, "b": 9.376, "c": 4.298}, "sites": [["V", "4c", 0, 0.169, 0.25], ["Rh", "8g", 0.2491, 0.9169, 0.25], ["Ir", "4c", 0, 0.6678, 0.25]], "relaxed_in": "r²SCAN", "before_relaxation": {"source": "a calculated one from the Open Quantum Materials Database", "space_group": "Cmcm", "cell": {"a": 5.402, "b": 9.422, "c": 4.324}, "sites": [["V", "4c", 0, 0.1687, 0.25], ["Rh", "8g", 0.2489, 0.9167, 0.25], ["Ir", "4c", 0, 0.6682, 0.25]]}}, "notes_on_the_results": {"notes": ["The VRh₃ in the mixture lies 9 meV per atom below a measured form, which is in space group Pm-3m (COD 1523066).", "The VIr₃ in the mixture lies 19 meV per atom below a measured form, which is in space group Pm-3m (COD 1538096).", "No lower state came from starting with parallel or opposed spins."]}, "run_times": {"relaxation_and_ground_state": ["The learned potential PET-OMat, first guess at the structure, which DFT may not use (8 atoms): 14 s on 4 vCPUs (AMD EPYC).", "r²SCAN single point, 8 runs (8 atoms): from 6 s (336 k-points, light settings) to 43 s (300 k-points, spin-polarised, light settings) on 4 vCPUs, summing to 3.4 min.", "r²SCAN single point, 4 runs (16 atoms, spin-polarised, light settings): from 15 s (150 k-points) to 45 s (168 k-points) on 16 vCPUs (Intel Xeon), summing to 2.1 min.", "r²SCAN relaxation, 2 runs (8 atoms): 14 s (360 k-points, 5 steps) and 22 s (864 k-points, 4 steps) on 16 vCPUs (Intel Xeon).", "r²SCAN single point with band energies (8 atoms, 420 k-points, bands at 317 k-points): 14 s on 16 vCPUs (Intel Xeon).", "r²SCAN single point with density of states (8 atoms, 216 k-points, 1,728-point k-mesh for the density of states): 15 s on 16 vCPUs (Intel Xeon).", "r²SCAN+SOC single point with density of states (8 atoms, 216 k-points, 1,728-point k-mesh for the density of states): 39 s on 16 vCPUs (Intel Xeon).", "Together these used 76 vCPU-minutes."]}}